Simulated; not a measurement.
{"formula": "PbBiBS4", "space_group": "P2_1", "property": "orbital make-up of the electronic states", "method": {"name": "r²SCAN+rVV10, with Löwdin's projections of the states", "program": "our DFT code", "known_error": "In our tests on 61 crystals, our DFT code and VASP agreed within 0.05 eV on a centre and 1 point on a share nine times in ten, but another choice of orbitals often changes a share by 10 to 60% of itself, and typically moves a centre by 0.1 eV, or by 0.3 for an early metal's d and 0.7 for a metal's p."}, "notes": ["Our DFT code projects the states on free atoms' orbitals, made orthogonal by Löwdin's method, and our own script averages over energy, so counts and shares are approximate.", "A shell's centre is the mean energy of the middle 80% of its filled states, over all its element's atoms, and its marks are the means around their 10% and 90% points. Its count includes its share of the bonds, so a formally empty shell has one too.", "Energies are from the valence-band top, and states are counted down to −17 eV. A shell may have gaps between its marks, so its centre is a mean and needn't be a level. Weight in a distant band can pull a mark far out, and the centre too.", "The shares of the highest filled and the lowest empty state are means over any states that are degenerate with them. Those within 0.3 eV can differ, since a flatter band nearby can outweigh that state.", "The rest of the states lies in shells that aren't named, such as most elements' outer s, or in no orbital, as between the atoms.", "These states are calculated without spin–orbit coupling, which would split Bi 6p and Pb 6p.", "The remaining notes are on the crystal's structure and ground state.", "Without spin–orbit coupling, the gap in r²SCAN+rVV10 of a compound of Pb, Bi or Po can be far wider than the real one, as it is in PbTe and Bi₂Te₃.", "With spin–orbit coupling a gap in r²SCAN+rVV10 is usually too narrow, so it needn't be nearer the real one than the gap without."], "values": {"filled_shells": {"Pb 6s": {"electrons_per_atom": 1.9, "centre_eV": -6.59, "lower_mark_eV": -8.8, "upper_mark_eV": -1.3}, "Pb 6p": {"electrons_per_atom": 1.5, "centre_eV": null, "lower_mark_eV": null, "upper_mark_eV": -0.8}, "Bi 6s": {"electrons_per_atom": 1.9, "centre_eV": -9.79, "lower_mark_eV": -13.5, "upper_mark_eV": -3.9}, "Bi 6p": {"electrons_per_atom": 2.2, "centre_eV": null, "lower_mark_eV": null, "upper_mark_eV": -1.3}, "B 2p": {"electrons_per_atom": 2.3, "centre_eV": null, "lower_mark_eV": null, "upper_mark_eV": -1.9}, "S 3p": {"electrons_per_atom": 4.5, "centre_eV": -2.21, "lower_mark_eV": -5.6, "upper_mark_eV": -0.5}}, "shares_within_0.3_eV_of_the_valence_band_top_percent": {"S 3p": 83, "Pb 6s": 8, "Pb 6p": 4, "Bi 6s": 1, "Bi 6p": 1, "B 2p": 1, "the rest": 2}, "shares_within_0.3_eV_of_the_conduction_band_bottom_percent": {"Bi 6p": 38, "Pb 6p": 19, "S 3p": 18, "B 2p": 11, "Pb 6s": 1, "the rest": 12}, "shares_of_the_highest_filled_state_percent": {"S 3p": 83, "Pb 6s": 9, "Pb 6p": 4, "Bi 6s": 2, "the rest": 2}, "shares_of_the_lowest_empty_state_percent": {"B 2p": 29, "Pb 6p": 21, "Bi 6p": 19, "S 3p": 17, "the rest": 13}}, "structure": {"cell": {"a": 5.963, "b": 6.268, "c": 9.165, "beta": 107.67}, "sites": [["Pb", "2a", 0.2451, 0, 0.445], ["Bi", "2a", 0.1808, 0.949, 0.8537], ["B", "2a", 0.3424, 0.4386, 0.8051], ["S", "2a", 0.0671, 0.4287, 0.8498], ["S", "2a", 0.1089, 0.431, 0.419], ["S", "2a", 0.4909, 0.1939, 0.7836], ["S", "2a", 0.4923, 0.684, 0.7935]], "relaxed_in": "r²SCAN+rVV10", "starting_structure": "a calculated one from the Materials Project"}, "ground_state": {"method": "r²SCAN+rVV10", "program": "our DFT code", "energy_above_hull_meV_per_atom": 8, "magnetic_order": "none"}, "notes_on_the_results": {"notes": ["Part of Pb 6p lies far down, among the s bands, which pull its lower mark down to −12.0 eV, and can pull its centre too, which comes out at −3.40 eV, so neither is given as a value.", "Part of Bi 6p lies far down, among the s bands, which pull its lower mark down to −10.8 eV, and can pull its centre too, which comes out at −3.44 eV, so neither is given as a value.", "Part of B 2p lies far down, among the s bands, which pull its lower mark down to −12.7 eV, and can pull its centre too, which comes out at −6.44 eV, so neither is given as a value."]}, "run_times": {"this_property": ["Our DFT code, r²SCAN+rVV10 single point with density of states (14 atoms, 60 k-points, 630-point k-mesh for the density of states): 34 s on 16 vCPUs (AMD EPYC)."]}}